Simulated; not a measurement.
{"formula": "RbLiCdO2", "space_group": "C2/m", "property": "band gap", "method": {"name": "HSE06, without phonons or spin–orbit coupling, but for the values that name the coupling", "program": "dft", "known_error": "In our tests on 31 oxides and halides of Zn, Cd, Ga, In, Ge, Sn or Sb, HSE06's gap was nearly always narrower than the measured one, by 0.55 eV on average."}, "notes": ["Coordinates of k are in the reciprocal axes of the conventional cell."], "structure": {"cell": {"a": 11.486, "b": 3.614, "c": 7.964, "beta": 100.87}, "sites": [["Rb", "4i", 0.1662, 0, 0.1496], ["Li", "4i", 0.1886, 0, 0.5481], ["Cd", "4i", 0.4544, 0, 0.3159], ["O", "4i", 0.1352, 0, 0.7894], ["O", "4i", 0.3604, 0, 0.5557]], "relaxed_in": "r²SCAN", "starting_structure": "a calculated one from the Alexandria database"}, "values": {"band_gap_eV": 2.64, "gap_type": "indirect", "valence_top_at": "zone-boundary point k = (0, 0, 0.5)", "conduction_bottom_at": "Γ", "least_direct_gap_eV": 2.69, "least_direct_gap_at": "Γ", "band_gap_with_spin_orbit_eV": 2.64}, "ground_state": {"method": "r²SCAN", "program": "dft", "energy_above_hull_meV_per_atom": 0, "band_gap_eV": 1.73, "magnetic_order": "none"}, "notes_on_the_results": {"notes": ["Spin–orbit coupling doesn't change the gap in r²SCAN on this structure, and so is taken not to change HSE06's."]}, "run_times": {"this_property": ["HSE06 single point with band energies (10 atoms, 60 k-points, bands at 3 k-points): 19 s on 16 vCPUs (Intel Xeon).", "r²SCAN+SOC single point with band energies (10 atoms, 60 k-points, with a search for the band edges over many further k-points): 8 s on 16 vCPUs (AMD EPYC).", "Together these used 7.2 vCPU-minutes.", "Of these, the runs added for a study of the band edges with spin–orbit coupling (methods run: r²SCAN+SOC) used 2.1 vCPU-minutes.", "A calculation may also rest on runs that weren't added for it."]}}